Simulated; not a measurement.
{"formula": "Ca3WO6", "space_group": "R-3", "property": "point defect", "of": {"defect": "C on O's site", "site": ["O", "18f", 0.0275, 0.1852, 0.4039]}, "method": {"name": "HSE06 supercell at one k-point, with the atoms held where r²SCAN left them after a search in PBEsol, and corrected for its size", "program": "VASP 6.6.1, with our DFT code for the band gap and the permittivities, and pydefect 0.10.1 for the correction"}, "notes": ["In such a compound of W, HSE06's gap may be too wide as well as too narrow, and the levels' depths err with it.", "The remaining notes are on the crystal's structure and ground state.", "In a wide-gap oxide of Ti, V, Nb, Ta, Mo or W, the gap in r²SCAN is typically 0 to 15% below the measured edge of absorption, by our tests."], "caution": "Some of these results are doubtful; see the notes after them.", "values": {"host_band_gap_eV": 4.88, "stable_charges": [4, 2, 1, 0, -2], "further_charges_may_be_stable": true, "transition_levels": [{"charges": "+4/+2", "above_valence_band_eV": 2.49, "below_conduction_band_eV": 2.39}, {"charges": "+2/+1", "above_valence_band_eV": 2.97, "below_conduction_band_eV": 1.91}, {"charges": "+1/0", "above_valence_band_eV": 3.42, "below_conduction_band_eV": 1.45}, {"charges": "0/-2", "above_valence_band_eV": 3.55, "below_conduction_band_eV": 1.33}]}, "structure": {"cell": {"a": 9.358, "c": 10.968}, "sites": [["Ca", "18f", 0.0415, 0.2697, 0.2057], ["W", "3a", 0, 0, 0], ["W", "3b", 0, 0, 0.5], ["O", "18f", 0.0261, 0.1773, 0.896], ["O", "18f", 0.0275, 0.1852, 0.4039]], "relaxed_in": "r²SCAN", "starting_structure": "a calculated one from the Alexandria database"}, "ground_state": {"method": "r²SCAN", "program": "our DFT code", "energy_above_hull_meV_per_atom": 0, "magnetic_order": "none"}, "notes_on_the_results": {"notes": ["Charges from +4 to −2 were calculated, in a supercell of 80 atoms whose images lie 11.0 Å apart. There, at one mean-value k-point, away from Γ, VASP relaxed 23 defect structures with PBEsol, and then, with r²SCAN, the best at each charge that the defect held. A relaxation stops, often at its first step in the second functional, once it is predicted to gain under 4 meV more in the first or 8 meV in the second, and that gain is counted. One that runs out of steps may have up to 50 meV left. The size correction (after Kumagai and Oba) uses a static permittivity of 12.3 to 14.2 by axis. Of two sites it is on the one that is lowest at a charge of −2, by 0.07 eV in PBEsol. Its other charges were started only there, and on another site its levels may differ.", "VASP then ran HSE06 on seven of the defect's structures and on the perfect cell, with the atoms held. Those are the states that were stable in r²SCAN or might become so, and the hybrid hasn't tested any other charge. The valence-band top is the perfect cell's highest level, moved by r²SCAN's step from its k-point to the true top, and the gap of 4.9 eV is HSE06's by our DFT code. These values leave out spin–orbit coupling, which narrows the ground state's gap by 0.07 eV.", "As the Fermi level rises through the gap, the defect's charge goes from +4 to +2, then +1, then 0, then −2. (+4/+2) lies 2.49 eV above the valence-band top and 2.39 eV below the conduction-band bottom. It takes more than one electron at once (negative U), and there the charge +3 lies 0.56 eV higher. (+2/+1) lies 2.97 eV above the valence-band top and 1.91 eV below the conduction-band bottom. (+1/0) lies 3.42 eV above the valence-band top and 1.45 eV below the conduction-band bottom. (0/−2) lies 3.55 eV above the valence-band top and 1.33 eV below the conduction-band bottom. It takes more than one electron at once (negative U), and there the charge −1 lies 0.17 eV higher.", "Counting from the valence-band top, the study from r²SCAN's energies, in the same gap, has (+4/+2) at 2.27 eV; (+2/+1) at 2.78 eV; (+1/−1) at 3.40 eV; (−1/−2) at 3.44 eV.", "At a charge of −2, it has 1 W at 1.79 Å and 3 Ca at 2.34 to 2.47 Å, where O had 1 W at 1.93 Å and 3 Ca at 2.29 to 2.44 Å. At a charge of 0, it has 1 O at 1.52 Å and 1 W at 1.89 Å, where O had 1 W at 1.93 Å and 3 Ca at 2.29 to 2.44 Å (of which 3 Ca are now 2.51 to 3.41 Å away), and lies 1.0 Å off the site. At a charge of +1, with one unpaired electron and 45% of the atoms' spin on one C, it has 1 O at 1.40 Å and 1 W at 2.00 Å, where O had 1 W at 1.93 Å and 3 Ca at 2.29 to 2.44 Å (of which 3 Ca are now 2.59 to 3.64 Å away), and lies 1.2 Å off the site. At a charge of +2, it has 1 O at 1.28 Å and 1 W at 2.07 Å, where O had 1 W at 1.93 Å and 3 Ca at 2.29 to 2.44 Å (of which 3 Ca are now 2.71 to 3.60 Å away), and lies 1.2 Å off the site. At a charge of +4, it has 2 O at 1.28 Å and 1 W at 2.13 Å, where O had 1 W at 1.93 Å and 3 Ca at 2.29 to 2.44 Å (of which 3 Ca are now 2.82 to 4.20 Å away), and lies 1.6 Å off the site, and one O atom has moved 1.5 Å towards the defect's site.", "At a charge of +4, HSE06 leaves a force of 1.1 eV/Å, net of any in the perfect cell, on an atom, so that state might gain up to some tenths of an eV by relaxing.", "No charge more positive than +4 was calculated, though it may reach one, so a level may be missing. Only the nearest neighbours are listed, so longer bonds may be left out."], "on_the_method": {"known_error": "Only two deep acceptors' levels were checked, which were 0.06 and 0.13 eV deeper than measured."}}, "run_times": {"this_property": ["Our DFT code, r²SCAN single point (20 atoms, 54 k-points): 12 s on 4 vCPUs (AMD EPYC).", "Our DFT code, HSE06 single point with band energies (20 atoms, 3×3×3 k-mesh, bands at 2 k-points): 48 s on 16 vCPUs (AMD EPYC).", "Our DFT code, r²SCAN single point with band energies (20 atoms, 81 k-points, bands at 4 k-points): 12 s on 4 vCPUs (AMD EPYC).", "Our DFT code, r²SCAN DFPT Γ-point phonons, permittivity and Born charges with their ground state (20 atoms, 54 k-points, further k-points of its own for the field's response): 42 s on 16 vCPUs (AMD EPYC).", "pydefect, finite-size charge corrections, 32 runs: 2 to 4 s each on 4 vCPUs, summing to 79 s.", "Its runs, timed or not, include those on the perfect crystal, and the semilocal search for the defect's structures."]}}